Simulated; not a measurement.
{"formula": "Sr2CaAu4Sn3", "space_group": "P-4m2", "property": "Mössbauer parameters", "of": {"nucleus": "197Au"}, "method": {"name": "r²SCAN", "program": "dft", "known_error": "Those of linear gold(I) were 11 to 38% too small, and those of square-planar gold(III) up to 1.9 mm/s off, most of all where the measured one is near zero."}, "notes": ["Spin–orbit coupling is left out, which can move the gradients at and beside Au and Sn. In our tests it moved some heavy elements' by next to nothing, and Bi's in Bi₂Se₃ by over half.", "The line was fitted to shifts from −1.47 to +2.45 mm/s, so one outside that range may be further off."], "caution": "Some of these results are doubtful; see the notes after them.", "structure": {"cell": {"a": 4.748, "c": 11.542}, "sites": [["Sr", "2g", 0, 0.5, 0.2768], ["Ca", "1a", 0, 0, 0], ["Au", "1c", 0.5, 0.5, 0.5], ["Au", "1d", 0, 0, 0.5], ["Au", "2g", 0, 0.5, 0.8563], ["Sn", "1b", 0.5, 0.5, 0], ["Sn", "2g", 0, 0.5, 0.6252]], "relaxed_in": "r²SCAN", "starting_structure": "a calculated one from the Alexandria database"}, "values": {"sites": {"Au1": {"isomer_shift_mm_per_s": null, "quadrupole_splitting_mm_per_s": -0.81, "Vzz_1e21_V_per_m2": -7.59, "asymmetry": 0, "Vzz_axis": "along c"}, "Au2": {"isomer_shift_mm_per_s": null, "quadrupole_splitting_mm_per_s": -0.28, "Vzz_1e21_V_per_m2": -2.66, "asymmetry": 0, "Vzz_axis": "along c"}, "Au3": {"isomer_shift_mm_per_s": null, "quadrupole_splitting_mm_per_s": 3.78, "Vzz_1e21_V_per_m2": 35.5, "asymmetry": 0.13, "Vzz_axis": "at right angles to c"}}}, "ground_state": {"method": "r²SCAN", "program": "dft", "energy_above_hull_meV_per_atom": 78, "magnetic_order": "none"}, "notes_on_the_results": {"notes": ["The parameters are for atoms at rest. Velocities are for the γ ray of 77.3 keV. The splitting has the sign of eQVzz, for the ground level's tabulated quadrupole moment Q of +547 mb (Stone, IAEA, INDC(NDS)-0833, 2021). A site's number counts its element's sites in the structure's order.", "At Au1 the isomer shift comes out as +2.88 mm/s.", "At Au2 the isomer shift comes out as +2.74 mm/s.", "At Au2, a coarser mesh of k-points changes the quadrupole splitting by 0.03 mm/s.", "At Au3 the isomer shift comes out as +4.63 mm/s.", "By Löwdin's projections in the DFT code, Au1's d orbitals hold 9.67 electrons, and dxy + dx²−y² − (dxz + dyz)/2 − dz² is +0.02, with z along the axis of Vzz; Au2's d orbitals hold 9.67 electrons, and dxy + dx²−y² − (dxz + dyz)/2 − dz² is +0.01, with z along the axis of Vzz; Au3's d orbitals hold 9.65 electrons, and dxy + dx²−y² − (dxz + dyz)/2 − dz² is −0.01, with z along the axis of Vzz. These counts move charge from anions to cations, so they compare only between sites with like neighbours, and to about 0.03 electron. A positive imbalance makes Vzz more positive, but uneven p orbitals, which aren't counted, often outweigh it.", "The isomer shift is against a source in Pt, from the density at the nucleus by a straight line that is fitted to the measured shifts of 12 sites. It misses those by nearly a fifth of their range, so the shift isn't given as a value."]}, "run_times": {"this_property": ["r²SCAN single point with electric field gradients (10 atoms, 1,440 k-points): 86 s on 4 vCPUs (Intel Xeon).", "r²SCAN single point with electric field gradients on a coarser k-mesh as a check (10 atoms, 726 k-points): 2.8 min on 4 vCPUs (Intel Xeon).", "r²SCAN single point (10 atoms, 384 k-points): 95 s on 4 vCPUs (Intel Xeon).", "Together these used 23 vCPU-minutes."]}}